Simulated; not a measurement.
{"formula": "LiCe2ScS5", "space_group": "Cmc2_1", "property": "band gap", "method": {"name": "HSE06, without phonons or spin–orbit coupling", "program": "dft", "known_error": "We have no test on such magnets, and in our tests on 44 magnetic insulators of 3d metals HSE06 missed the measured gap by 0.7 eV on average."}, "notes": ["The least direct gap is taken within one spin.", "Coordinates of k are in the reciprocal axes of the conventional cell.", "The remaining notes are on the crystal's structure and ground state.", "r²SCAN leaves the 4f electron of trivalent Ce at the Fermi level, which can make an insulator a metal. A partly filled 4f shell has several states in r²SCAN, and a calculation can end in one that is up to 0.1 eV per atom above the lowest.", "r²SCAN can choose the wrong magnetic order, or give one to a crystal that really has none."], "caution": "The crystal's structure or ground state is in some doubt; see the notes after the results.", "values": {"band_gap_eV": 1.58, "gap_type": "indirect", "valence_top_at": "Γ", "conduction_bottom_at": "zone-boundary point k = (0, 1, 0)", "least_direct_gap_eV": 1.61, "least_direct_gap_at": "zone-boundary point k = (0, 1, 0)"}, "structure": {"cell": {"a": 3.944, "b": 16.322, "c": 11.741}, "sites": [["Li", "4a", 0, 0.0423, 0], ["Ce", "4a", 0, 0.3704, 0.1637], ["Ce", "4a", 0, 0.3937, 0.7815], ["Sc", "4a", 0, 0.3004, 0.4564], ["S", "4a", 0, 0.0033, 0.6868], ["S", "4a", 0, 0.1414, 0.4658], ["S", "4a", 0, 0.1904, 0.104], ["S", "4a", 0, 0.2162, 0.8065], ["S", "4a", 0, 0.4463, 0.4019]], "relaxed_in": "r²SCAN", "starting_structure": "a calculated one from the Alexandria database"}, "ground_state": {"method": "r²SCAN", "program": "dft", "energy_above_hull_meV_per_atom": 51, "band_gap_eV": 0.17, "magnetic_order": "ferromagnetic", "kind_of_order_is_decided_in_this_method": false}, "notes_on_the_results": {"notes": ["Both edges belong to the majority spin.", "The remaining notes are on the crystal's structure and ground state.", "The magnetic order is undecided, since the lowest states are too close to rank with confidence.", "A distortion to a lower symmetry shifts atoms by up to 0.02 Å, which is averaged out in the structure that is given."]}, "run_times": {"this_property": ["HSE06 single point with band energies (18 atoms, 20 k-points, bands at 7 k-points, spin-polarised): 26 min on 16 vCPUs (AMD EPYC)."]}}